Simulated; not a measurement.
{"formula": "Tl2HgCl2", "space_group": "Cmcm", "property": "orbital make-up of the electronic states", "method": {"name": "r²SCAN+rVV10, with Löwdin's projections of the states", "program": "our DFT code", "known_error": "In our tests on 61 crystals, our DFT code and VASP agreed within 0.05 eV on a centre and 1 point on a share nine times in ten, but another choice of orbitals often changes a share by 10 to 60% of itself, and typically moves a centre by 0.1 eV, or by 0.3 for an early metal's d and 0.7 for a metal's p."}, "notes": ["Our DFT code projects the states on free atoms' orbitals, made orthogonal by Löwdin's method, and our own script averages over energy, so counts and shares are approximate.", "A shell's centre is the mean energy of the middle 80% of its filled states, over all its element's atoms, and its marks are the means around their 10% and 90% points. Its count includes its share of the bonds, so a formally empty shell has one too.", "Energies are from the valence-band top, and states are counted down to −17 eV. A shell may have gaps between its marks, so its centre is a mean and needn't be a level. Weight in a distant band can pull a mark far out, and the centre too.", "The shares of the highest filled and the lowest empty state are means over any states that are degenerate with them. Those within 0.3 eV can differ, since a flatter band nearby can outweigh that state.", "These states are calculated without spin–orbit coupling, which would split Hg 5d and Tl 6p.", "The remaining notes are on the crystal's structure and ground state.", "Without spin–orbit coupling, the gap in r²SCAN+rVV10 of a halide of Tl or Pb is typically about 10% too narrow.", "With spin–orbit coupling a gap in r²SCAN+rVV10 is usually too narrow, so it needn't be nearer the real one than the gap without."], "caution": "Some of these results are doubtful; see the notes after them.", "structure": {"cell": {"a": 5.209, "b": 19.973, "c": 5.458}, "sites": [["Tl", "4c", 0, 0.0752, 0.25], ["Tl", "4c", 0, 0.2693, 0.25], ["Hg", "4c", 0, 0.4601, 0.25], ["Cl", "4c", 0, 0.6562, 0.25], ["Cl", "4c", 0, 0.852, 0.25]], "relaxed_in": "r²SCAN+rVV10", "starting_structure": "a calculated one from the Alexandria database"}, "values": {"filled_shells": {"Tl 6s": {"electrons_per_atom": 1.9, "centre_eV": -4.65, "lower_mark_eV": -6.6, "upper_mark_eV": -1.8}, "Tl 6p": {"electrons_per_atom": 0.9, "centre_eV": null, "lower_mark_eV": null, "upper_mark_eV": -2.2}, "Hg 5d": {"electrons_per_atom": 10.0, "centre_eV": -6.01, "lower_mark_eV": -6.5, "upper_mark_eV": -5.6}, "Cl 3p": {"electrons_per_atom": 5.4, "centre_eV": -3.02, "lower_mark_eV": -5.1, "upper_mark_eV": -1.9}}, "shares_within_0.3_eV_of_the_valence_band_top_percent": {"Cl 3p": 18, "Tl 6p": 4, "Tl 6s": 3, "Hg 5d": 1, "the rest": 74}, "shares_within_0.3_eV_of_the_conduction_band_bottom_percent": {"Tl 6p": 75, "Cl 3p": 4, "Tl 6s": 2, "the rest": 19}, "shares_of_the_highest_filled_state_percent": {"Cl 3p": 27, "Tl 6s": 9, "Tl 6p": 4, "the rest": 59}, "shares_of_the_lowest_empty_state_percent": {"Tl 6p": 77, "Cl 3p": 4, "the rest": 19}}, "ground_state": {"method": "r²SCAN+rVV10", "program": "our DFT code", "energy_above_hull_meV_per_atom": 62, "magnetic_order": "none"}, "notes_on_the_results": {"notes": ["Part of Tl 6p lies far down, among the s bands, which pull its lower mark down to −15.3 eV, and can pull its centre too, which comes out at −5.19 eV, so neither is given as a value.", "The rest of the states lies in shells that aren't named, such as most elements' outer s, or in no orbital, as between the atoms. At the valence-band top it is so large that the named shells are a poor description. Most metals' empty p shells aren't projected on, so their neighbours' counts and shares take in part of that weight.", "The remaining notes are on the crystal's structure and ground state.", "The crystal's relaxation began in space group P2_1/m with 10 atoms in the primitive cell, and ended within 0.03 Å of the higher symmetry of space group Cmcm.", "The crystal's strongest bonds, judged by their lengths, formed layers before its relaxation, and now form a three-dimensional network."]}, "run_times": {"this_property": ["Our DFT code, r²SCAN+rVV10 single point with density of states (10 atoms, 75 k-points, 660-point k-mesh for the density of states): 40 s on 16 vCPUs (Intel Xeon)."]}}